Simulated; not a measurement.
{"formula": "Cr6RuSi", "space_group": "Pm-3", "property": "magnetic ground state among collinear orders", "method": {"name": "r²SCAN", "program": "dft", "known_error": "On metals of V to Ni other than oxides and halides in our tests, it told rightly whether a magnet has a net moment or is an antiferromagnet in 82 of 96, made strong magnets' net moments 14% too large on average, and gave moments to 13 of 22 that have no magnetic order. Its competing phases and elements may have used any of our builds. Put on one zero, their energies agreed within 0.13 meV per atom in nine of ten, but about one magnetic run in fifty ended in another state."}, "notes": ["The moments are spins alone, and a site's is that within a sphere whose radius is about 0.4 of its atom's shortest bond.", "r²SCAN puts the magnetic metals Cr, Fe and Co too low in energy beside many of their compounds, so one that has been made can seem unstable, most of all where that element is among its competing phases.", "Plain r²SCAN's moments in the antiferromagnetic metals that we tested were about right where the measured ones are large, but 1 to 2 μB too high where those are about 2 μB or less. Plain r²SCAN also gives moments, small or large, to many metals that have no magnetic order."], "caution": "Some of these results are doubtful; see the notes after them.", "structure": {"cell": {"a": 4.648}, "sites": [["Cr", "6f", 0.2579, 0, 0.5], ["Ru", "1a", 0, 0, 0], ["Si", "1b", 0.5, 0.5, 0.5]], "relaxed_in": "r²SCAN", "starting_structure": "a calculated one, made by putting other elements into a structure from the Materials Project or the Crystallography Open Database and relaxing it with the learned potential PET-OMat"}, "values": {"magnetic_order": "antiferromagnetic", "kind_of_order_is_decided_in_this_method": true, "net_moment_μB_per_formula_unit": 0.0, "site_moments_μB": {"Cr": [1.86, -1.86]}, "list_of_orders": [{"order": "the ground state's order (spins opposed in all of the Cr–Cr pairs at 2.25 Å and all at 2.40 Å)", "energy_meV_per_magnetic_atom": -120}, {"order": "spins opposed in all of the Cr–Cr pairs at 2.25 Å and none at 2.40 Å (1.1 μB on Cr)", "energy_meV_per_magnetic_atom": -22}, {"order": "spins opposed in half of the Cr–Cr pairs at 2.25 Å and none at 2.40 Å (0.5 to 1.3 μB on only 2/3 of the Cr)", "energy_meV_per_magnetic_atom": -7.3}, {"order": "no moments", "energy_meV_per_magnetic_atom": 0}]}, "ground_state": {"method": "r²SCAN", "program": "dft", "energy_above_hull_meV_per_atom": 209}, "notes_on_the_results": {"notes": ["By their coarse meshes of k-points, the list's energies can be several meV off.", "Spins are opposed in all of the Cr–Cr pairs at 2.25 Å and in all at 2.40 Å. The spins form alternating (111) layers, 1.4 Å apart.", "This is the lowest state found from 25 collinear starts. The list's distances and energies, per Cr, are from rougher runs with fewer k-points, on one structure close to the final one. With the two compared states relaxed and with the full k-points, this state lies 59 meV per Cr below the state without moments.", "In its magnetic order, a distortion strains the crystal by up to 0.5% and shifts atoms by up to 0.03 Å, which is averaged out in the structure that is given."]}}